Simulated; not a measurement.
{"formula": "Eu3Sb4S9", "space_group": "Pnma", "property": "a calculation that gave no result", "of": "relaxed structure and ground state", "method": {"name": "vdW-DF-cx", "program": "VASP 6.6.1", "in_general": "The crystal is relaxed with density functional theory in VASP, a plane-wave PAW code, using vdW-DF-cx, a nonlocal van der Waals functional, with spin. DFT starts from a learned potential's guess (PET-MAD or PET-OMat) where that lies near the starting structure, and from the starting structure too where the guess goes far. A few collinear magnetic orders are tried wherever a moment survives, and the relaxation keeps the starting symmetry unless such an order lowers it. All this is at 0 K, for perfectly ordered crystals, without zero-point energy, spin–orbit coupling or a Hubbard U. VASP gives the energies, forces and stresses, and our own optimiser moves the atoms and the cell, with the stress corrected for the finite cutoff."}, "notes": ["Its times may leave out other runs that it had begun."], "structure": {"relaxed_in": null, "starting_structure": "a measured one from the Crystallography Open Database", "before_relaxation": {"space_group": "Pnma", "cell": {"a": 16.495, "b": 4.031, "c": 23.843}, "sites": [["Eu", "4c", 0.057, 0.25, 0.2335], ["Eu", "4c", 0.1222, 0.25, 0.0543], ["Eu", "4c", 0.3259, 0.25, 0.1731], ["Sb", "4c", 0.0879, 0.25, 0.8936], ["Sb", "4c", 0.1681, 0.25, 0.5052], ["Sb", "4c", 0.2542, 0.25, 0.8208], ["Sb", "4c", 0.4714, 0.25, 0.894], ["S", "4c", 0.0394, 0.25, 0.6956], ["S", "4c", 0.1372, 0.25, 0.3486], ["S", "4c", 0.2498, 0.25, 0.59], ["S", "4c", 0.2533, 0.25, 0.9647], ["S", "4c", 0.2971, 0.25, 0.7237], ["S", "4c", 0.3653, 0.25, 0.3006], ["S", "4c", 0.4369, 0.25, 0.0672], ["S", "4c", 0.4384, 0.25, 0.4635], ["S", "4c", 0.4481, 0.25, 0.6381]]}}, "notes_on_the_results": {"notes": ["It was stopped before it finished."]}, "run_times": {"this_calculation": ["The learned potential PET-OMat, first guess at the structure, which DFT may not use (64 atoms): 12 s on 4 vCPUs (AMD EPYC).", "VASP, vdW-DF-cx single point, 2 runs (64 atoms, 6 k-points, spin-polarised, light settings): 55 to 71 min each on 32 vCPUs (Intel Xeon).", "The learned potential PET-OMat, finite-difference Hessian to precondition DFT's relaxation, 2 runs (64 atoms): 14 to 18 s each on 4 vCPUs (Intel Xeon).", "VASP, vdW-DF-cx relaxation, unfinished, 2 runs (64 atoms, spin-polarised): 10 h (12 k-points) and 10 h (8 k-points) on 32 vCPUs (AMD EPYC).", "Together these used 707 vCPU-hours."]}}